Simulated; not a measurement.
{"formula": "MnCo2ZnN", "space_group": "P4/mmm", "property": "orbital make-up of the electronic states", "method": {"name": "r²SCAN, with Löwdin's projections of the states", "program": "our DFT code", "known_error": "In our tests on 61 crystals, our DFT code and VASP agreed within 0.05 eV on a centre and 1 point on a share nine times in ten, but another choice of orbitals often changes a share by 10 to 60% of itself, and typically moves a centre by 0.1 eV, or by 0.3 for an early metal's d and 0.7 for a metal's p."}, "notes": ["Our DFT code projects the states on free atoms' orbitals, made orthogonal by Löwdin's method, and our own script averages over energy, so counts and shares are approximate.", "A shell's centre is the mean energy of the middle 80% of its filled states, over all its element's atoms, and its marks are the means around their 10% and 90% points. Its count includes its share of the bonds, so a formally empty shell has one too.", "What a shell has below the lowest energy that is counted, as in the 2s bands of N, O and F, is left out, so its count can be short.", "In our tests against measurement (in arXiv:1505.05245 and arXiv:2007.11150), r²SCAN put the d states of Zn and Cd 1.6 to 3.2 eV too high.", "Energies are from the Fermi level, and states are counted down to −12 eV, or −17 for Zn 3d. A shell may have gaps between its marks, so its centre is a mean and needn't be a level. Weight in a distant band can pull a mark far out, and the centre too.", "Densities of states are of both spins, and are converged to about 5%, except beside narrow peaks and in dips. Those at the Fermi level are averaged over about 0.1 eV, so beside a steep edge they take in its tail.", "The rest of the states lies in shells that aren't named, such as most elements' outer s, or in no orbital, as between the atoms. Most metals' empty p shells aren't projected on, so their neighbours' counts and shares take in part of that weight.", "The remaining notes are on the crystal's structure and ground state.", "r²SCAN can give a metal moments that are too large, or that the real one lacks, and can choose the wrong order.", "r²SCAN puts the magnetic metals Cr, Fe and Co too low in energy beside many of their compounds, so this crystal's energy above the hull may be too high."], "structure": {"cell": {"a": 3.755, "c": 3.867}, "sites": [["Mn", "1a", 0, 0, 0], ["Co", "2e", 0, 0.5, 0.5], ["Zn", "1c", 0.5, 0.5, 0], ["N", "1b", 0, 0, 0.5]], "relaxed_in": "r²SCAN", "starting_structure": "a calculated one from the Open Quantum Materials Database"}, "values": {"filled_shells": {"Mn 3d": {"electrons_per_atom": 5.7, "centre_eV": -2.92, "lower_mark_eV": -5.9, "upper_mark_eV": -1.0}, "Co 3d": {"electrons_per_atom": 7.8, "centre_eV": -2.26, "lower_mark_eV": -5.1, "upper_mark_eV": -0.6}, "Zn 3d": {"electrons_per_atom": 10.0, "centre_eV": -7.52, "lower_mark_eV": -7.8, "upper_mark_eV": -7.2}, "N 2p": {"electrons_per_atom": 4.4, "centre_eV": -6.78, "lower_mark_eV": -8.5, "upper_mark_eV": -3.1}}, "states_at_the_fermi_level_per_eV_per_atom": 0.53, "mean_states_per_eV_per_atom_in_ranges_from_the_fermi_level": {"−1.5 to 0 eV": 0.86, "−0.3 to 0 eV": 0.63, "0 to 0.3 eV": 0.44, "0 to 1.5 eV": 0.59}, "shares_at_the_fermi_level_percent": {"Co 3d": 68, "Mn 3d": 15, "N 2p": 6, "Zn 3d": 1, "the rest": 10}, "states_at_the_fermi_level_per_eV_per_atom_of_its_element": {"Mn 3d": 0.39, "Co 3d": 0.89, "Zn 3d": 0.015, "N 2p": 0.17}}, "ground_state": {"method": "r²SCAN", "program": "our DFT code", "energy_above_hull_meV_per_atom": 87, "magnetic_order": "ferromagnetic"}, "notes_on_the_results": {"notes": ["Within 1.5 eV of the Fermi level the density of states, per eV and atom and averaged over about 0.1 eV, is highest (1.15) at the lower end of that range. Within 1.5 eV of the Fermi level it is lowest (0.36) at +0.35 eV."]}, "run_times": {"this_property": ["Our DFT code, r²SCAN single point with density of states (5 atoms, 900 k-points, 5,508-point k-mesh for the density of states, spin-polarised): 23 s on 16 vCPUs (AMD EPYC)."]}}